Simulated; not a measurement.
{"formula": "BaMgSnSb2", "space_group": "Cmc2_1", "property": "Mössbauer parameters", "of": {"nucleus": "121Sb"}, "method": {"name": "r²SCAN+rVV10", "program": "dft", "known_error": "In our tests its isomer shifts missed 16 measured ones by 0.5 mm/s on average, and its quadrupole couplings missed 83 measured ones of various elements, three of them Sb's, by 10% in the median."}, "notes": ["The parameters are for atoms at rest. Velocities are for the γ ray of 37.13 keV. The coupling is eQVzz, for the ground level's tabulated quadrupole moment Q of −543 mb (Stone, IAEA, INDC(NDS)-0833, 2021). A site's number counts its element's sites in the structure's order.", "The isomer shift is against InSb, from the density at the nucleus by a straight line that is fitted to the measured shifts of 16 sites. In our tests that line put InSb itself at +0.47 mm/s, and not at zero. How well it ranks similar crystals hasn't been tested.", "Spin–orbit coupling is left out, which can move the gradients at and beside Sn and Sb. In our tests it moved some heavy elements' by next to nothing, and Bi's in Bi₂Se₃ by over half.", "Where the asymmetry is near 1, the signs and Vzz's axis say little."], "values": {"sites": {"Sb1": {"isomer_shift_mm_per_s": 0.82, "quadrupole_coupling_mm_per_s": -6.59, "Vzz_1e21_V_per_m2": 15.0, "asymmetry": 0.23, "Vzz_axis": "towards a neighbouring Sn"}, "Sb2": {"isomer_shift_mm_per_s": -0.17, "quadrupole_coupling_mm_per_s": -7.29, "Vzz_1e21_V_per_m2": 16.6, "asymmetry": 0.95, "Vzz_axis": "along a"}}, "mean_isomer_shift_mm_per_s": 0.32}, "structure": {"cell": {"a": 4.845, "b": 18.042, "c": 7.518}, "sites": [["Ba", "4a", 0, 0.186, 0], ["Mg", "4a", 0, 0.4005, 0.1082], ["Sn", "4a", 0, 0.0266, 0.3012], ["Sb", "4a", 0, 0.1722, 0.5026], ["Sb", "4a", 0, 0.4515, 0.4742]], "relaxed_in": "r²SCAN+rVV10", "starting_structure": "a calculated one from the Open Quantum Materials Database"}, "ground_state": {"method": "r²SCAN+rVV10", "program": "dft", "energy_above_hull_meV_per_atom": 78, "magnetic_order": "none"}, "notes_on_the_results": {"notes": ["By Löwdin's projections, Sb1's valence shell holds 1.63 s and 4.17 p electrons, of which the p orbital along the axis of Vzz holds 1.21 electrons, and the two across it 1.48 each on average; Sb2's valence shell holds 1.67 s and 3.91 p electrons, of which the p orbital along the axis of Vzz holds 1.11 electrons, and the two across it 1.40 each on average. These counts move charge from anions to cations, so they compare only between sites with like neighbours, and to about 0.03 electron. In our tests such counts followed large changes of a gradient, but not always those of about 10%. In a few test crystals an s electron was worth about −19 mm/s of shift, and a p electron +1."]}, "run_times": {"this_property": ["r²SCAN+rVV10 single point with electric field gradients, 2 runs (10 atoms): 29 s (648 k-points) and 44 s (1,296 k-points) on 16 vCPUs (AMD EPYC).", "r²SCAN+rVV10 single point (10 atoms, 320 k-points): 28 s on 16 vCPUs (AMD EPYC).", "Together these used 27 vCPU-minutes."]}}